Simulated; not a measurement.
{"formula": "Mg2NiPdGe2", "space_group": "Ibam", "property": "orbital make-up of the electronic states", "method": {"name": "r²SCAN, with Löwdin's projections of the states", "program": "our DFT code", "known_error": "In our tests on 61 crystals, our DFT code and VASP agreed within 0.05 eV on a centre and 1 point on a share nine times in ten, but another choice of orbitals often changes a share by 10 to 60% of itself, and typically moves a centre by 0.1 eV, or by 0.3 for an early metal's d and 0.7 for a metal's p."}, "notes": ["Our DFT code projects the states on free atoms' orbitals, made orthogonal by Löwdin's method, and our own script averages over energy, so counts and shares are approximate.", "A shell's centre is the mean energy of the middle 80% of its filled states, over all its element's atoms, and its marks are the means around their 10% and 90% points. Its count includes its share of the bonds, so a formally empty shell has one too.", "Energies are from the Fermi level, and states are counted down to −12 eV, or −17 for Ge 4s and Ge 4p. A shell may have gaps between its marks, so its centre is a mean and needn't be a level. Weight in a distant band can pull a mark far out, and the centre too.", "Densities of states are of both spins, and are converged to about 5%, except beside narrow peaks and in dips. Those at the Fermi level are averaged over about 0.1 eV, so beside a steep edge they take in its tail.", "The rest of the states lies in shells that aren't named, such as most elements' outer s, or in no orbital, as between the atoms. Most metals' empty p shells aren't projected on, so their neighbours' counts and shares take in part of that weight."], "structure": {"cell": {"a": 5.708, "b": 12.301, "c": 5.688}, "sites": [["Mg", "8j", 0.2411, 0.3415, 0], ["Ni", "4a", 0, 0, 0.25], ["Pd", "4b", 0.5, 0, 0.25], ["Ge", "8j", 0.2247, 0.119, 0]], "relaxed_in": "r²SCAN", "starting_structure": "a calculated one from the Alexandria database"}, "values": {"filled_shells": {"Ni 3d": {"electrons_per_atom": 8.9, "centre_eV": -2.09, "lower_mark_eV": -3.6, "upper_mark_eV": -0.7}, "Pd 4d": {"electrons_per_atom": 9.4, "centre_eV": -3.81, "lower_mark_eV": -5.5, "upper_mark_eV": -1.9}, "Ge 4s": {"electrons_per_atom": 1.6, "centre_eV": -8.94, "lower_mark_eV": -10.4, "upper_mark_eV": -3.5}, "Ge 4p": {"electrons_per_atom": 3.6, "centre_eV": -3.19, "lower_mark_eV": -5.6, "upper_mark_eV": -0.5}}, "states_at_the_fermi_level_per_eV_per_atom": 0.5, "mean_states_per_eV_per_atom_in_ranges_from_the_fermi_level": {"−1.5 to 0 eV": 0.47, "−0.3 to 0 eV": 0.63, "0 to 0.3 eV": 0.45, "0 to 1.5 eV": 0.33}, "shares_at_the_fermi_level_percent": {"Ge 4p": 44, "Ni 3d": 27, "Pd 4d": 13, "Ge 4s": 3, "the rest": 14}, "states_at_the_fermi_level_per_eV_per_atom_of_its_element": {"Ni 3d": 0.8, "Pd 4d": 0.38, "Ge 4s": 0.051, "Ge 4p": 0.66}}, "ground_state": {"method": "r²SCAN", "program": "our DFT code", "energy_above_hull_meV_per_atom": 55, "magnetic_order": "none"}, "notes_on_the_results": {"notes": ["Within 1.5 eV of the Fermi level the density of states, per eV and atom and averaged over about 0.1 eV, is highest (0.75) at −0.30 eV. It stays above half of that from −0.83 to +0.47 eV. Within 1.5 eV of the Fermi level it is lowest (0.19) at +1.40 eV."]}, "run_times": {"this_property": ["Our DFT code, r²SCAN single point with density of states (12 atoms, 7×7×7 k-mesh, 13×13×13 k-mesh for the density of states): 37 s on 16 vCPUs (AMD EPYC)."]}}